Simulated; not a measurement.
{"film": "amorphous In–Ga–Zn oxide (In:Ga:Zn = 5:1:6)", "defect": "one added H", "method": "Plane-wave PAW DFT in VASP 6.6.1, with the potentials In_d, Ga_d_GW, Zn, O and H, at 450 eV, in a periodic amorphous cell of about 72 metal atoms, made self-consistent at the one k-point (¼, ¼, ¼). Each run begins with a rough one in PBEsol, which in a charged cell gives a BRMIX warning, as it starts from neutral atoms. Every run is a single point at a structure that r²SCAN relaxed in our DFT code, in a cell that a learned potential had quenched. A defect's structure is a minimum from a search about one site. It needn't be the lowest there, nor its charge the stable one. The cell has one defect for about 100 O, and a uniform background cancels any charge. Its O are matched to the perfect film's by the least movement, which also names any vacant site, and a distance from the defect is from the nearest of that site and its H. r²SCAN and LAK are meta-GGAs, and HSE06 is a screened hybrid. A quadrupole coupling, as NMR sees it, is C_Q = eQV_zz/h, where V_zz is the largest principal value in size of the electric field gradient at the nucleus, with the atoms at rest and no spin. η is that tensor's asymmetry, from 0 to 1, and near 1 the sign of C_Q means little. Q is 2.85783 for ²H, −25.58 for ¹⁷O, 772 for ¹¹⁵In, 107 for ⁷¹Ga and 122 for ⁶⁷Zn, in mb (Pyykkö, Mol. Phys. 116, 1328, 2018), the last good to 8%. The cores are frozen, so their polarisation is left out. The atoms described are any H, any hydroxyl's O, the nearest metal to any H on metal and, where electrons are trapped, the nearby metal or pair of metals whose spheres gain most s electrons in r²SCAN. Beside an H, those must also match the metals that hold the electrons in our DFT code. If that leaves no O or no metal, the most changed one is added, which is that within 4 Å whose 1s level the defect moves most, up or down. In, Ga and Zn count as bonded to O within 2.65, 2.35 and 2.5 Å, and to H within 2.45, 2.2 and 2.25, and H to O within 1.3.", "film's_making": "The film is modelled by 7 cubic, periodic and stoichiometric cells of 162 atoms, with no surface and no hydrogen of their own. A learned potential cooled each from a melt, at 10 K/ps from 1,900 to 700 K, at no pressure. 1 more of this film's cells was dropped for beginning to crystallise. r²SCAN relaxed the cells to zero pressure, though a cube keeps a shear stress of about 1 GPa, and aged them: it put a vacancy (neutral, and +2) or a proton at each O, or a hydride beside each metal atom, relaxed, undid that and relaxed again, and kept any form that was over 0.04 eV lower with no O–O or metal–metal bond. A wider search can still find lower ones. A sputtered or ALD film isn't made so, and its structure may differ.", "known_errors": "Against PySCF's r²SCAN with all electrons in 11 small molecules, the gradients at In, Ga and Zn were on average 10 to 12% too small with the usual potentials, and 2 to 4% with semicore ones, which free the next s and p shells. With either they were about 4% too small at O, and 3% too large at H. In four cells of amorphous InGaZnO₄, semicore potentials raised In's by 10%, Ga's by 9% and Zn's by 4%. No value here is corrected for that. In five defects' cells with the usual potentials, a cutoff of 600 eV or four k-points moved an element's in r²SCAN by under 1% on average. No larger cell was tried, and no second code has repeated a film.", "lab_check": "Against seven measured couplings of Zn, Ga and O in crystalline oxides and hydroxides, r²SCAN's median miss was 20%, which misses our bar of 15%, LAK's 20% and HSE06's 18%. r²SCAN's were 20 to 26% too small at three Ga, 43% at the one Zn, and up to 17% too large at three O. With semicore potentials, which we tried afterwards, its median miss was 18%. We found none at In or H, or in a film.", "series": "Quadrupole couplings: added H atoms in amorphous In–Ga–Zn oxide (In:Ga:Zn = 5:1:6)", "cell": {"name": "cell 5, site 76", "atoms_with_no_defect": "In30 Ga6 Zn36 O90", "side_Å": 12.78, "film's_density_g/cm³": 6.14}, "charge": "−1", "hydrogen_is": "H on metal", "atoms_within_4_Å_of_the_defect_or_described_below,_by_their_numbers_in_this_cell,_xyz_in_Å": "H 162: 0.00 0.00 0.00; Zn 67: -0.66 -0.92 1.28; In 9: -0.09 1.55 -1.04; Zn 44: 1.74 0.60 1.15; O 124: 0.64 -0.07 2.54; O 96: 1.51 0.67 -2.05; O 95: 0.44 -2.64 0.44; O 157: -2.59 -0.27 0.82; O 129: -1.39 2.56 0.40; O 141: 1.99 2.19 0.15; O 100: 2.89 -0.73 0.40; O 74: -1.96 1.02 -2.06; Zn 51: 0.22 -2.96 -1.47; Zn 59: 2.80 -0.89 -1.55; Zn 50: -3.35 0.12 -0.91; Zn 60: -2.77 1.59 1.52; O 76: -0.97 -2.10 -2.77; O 140: -1.68 -2.37 2.24; Zn 65: -1.53 -0.38 -3.41; In 3: 2.56 -2.82 0.98; O 77: -0.05 3.46 -1.91; Zn 41: 3.16 1.88 -1.50", "about_this_form": ["This form came from a search for H on metal, which usually isn't the lowest at this charge: in r²SCAN a hydroxyl beside a metal–metal bond is often lower."], "nuclei": [{"nucleus": "²H of atom 162", "is": "an H on metal", "neighbours_(and_how_many_O_each_metal_has)": "Zn at 1.71 Å (4 O), In at 1.87 Å (5 O), Zn at 2.17 Å (3 O); nearest O at 2.62 and 2.63 Å", "C_Q_MHz": {"r²SCAN": 0.067, "LAK": 0.069, "HSE06": 0.069}, "η": {"r²SCAN": 0.13, "LAK": 0.14, "HSE06": 0.14}}, {"nucleus": "¹⁷O of atom 141", "is": "the most changed O within 4 Å", "neighbours_(and_how_many_O_each_metal_has)": "Zn at 1.90 Å (3 O), Zn at 1.97 Å (4 O), Zn at 2.04 Å (5 O), In at 2.48 Å (5 O)", "from_the_defect_Å": 2.96, "in_the_perfect_film": "Zn at 1.89 Å (3 O), Zn at 1.99 Å (4 O), Zn at 2.04 Å (4 O), In at 2.29 Å (5 O)", "moved_from_there_Å": 0.18, "in_the_perfect_film_in_r²SCAN": {"C_Q_MHz": 2.48, "η": 0.27}, "C_Q_MHz": {"r²SCAN": -1.81, "LAK": -1.71, "HSE06": -1.81}, "η": {"r²SCAN": 0.66, "LAK": 0.53, "HSE06": 0.77}}, {"nucleus": "⁶⁷Zn of atom 67", "is": "the nearest metal to an H on metal", "neighbours": "O at 2.00, 2.01, 2.09 and 2.21 Å; H at 1.71 Å; nearest metal Zn at 2.85 Å", "from_the_defect_Å": 1.71, "in_the_perfect_film": "O at 1.90, 1.96, 2.03 and 2.19 Å; nearest metal Ga at 2.72 Å", "moved_from_there_Å": 0.17, "in_the_perfect_film_in_r²SCAN": {"C_Q_MHz": 26.0, "η": 0.99}, "C_Q_MHz": {"r²SCAN": 17.8, "LAK": 18.4, "HSE06": 18.3}, "η": {"r²SCAN": 0.69, "LAK": 0.7, "HSE06": 0.71}}], "other_atoms_within_4_Å": {"columns": "the atom (and its neighbours), its distance from the defect in Å, C_Q in MHz in the perfect film in r²SCAN, the same here in r²SCAN, LAK and HSE06, and η here in r²SCAN", "rows": ["In 9 (5 O and 1 H, was 5 O) 1.87 -243 265 265 278 0.58", "Zn 44 (3 O and 1 H, was 3 O) 2.17 57.9 48.6 49.3 49.0 0.31", "O 124 (Zn4) 2.62 2.41 0.99 1.01 0.99 0.24", "O 96 (In2Zn2) 2.63 4.57 2.09 1.85 2.30 0.85", "O 95 (InGaZn2) 2.72 1.88 3.40 3.29 3.50 0.37", "O 157 (InZn3) 2.73 -2.81 -2.15 -2.05 -2.21 0.66", "O 129 (In3Zn) 2.94 -2.22 -1.72 -1.56 -1.89 0.58", "O 100 (InZn3) 3.01 1.53 -1.11 -1.16 -1.06 0.89", "O 74 (In2Zn2) 3.02 -1.82 -1.68 -1.56 -1.85 0.17", "Zn 51 (4 O) 3.31 21.6 28.5 29.1 29.3 0.58", "Zn 59 (5 O) 3.32 24.9 -25.0 -25.5 -26.1 0.55", "Zn 50 (4 O) 3.48 22.4 21.5 22.0 21.9 0.34", "Zn 60 (5 O) 3.54 -10.2 -9.0 -9.2 -9.0 0.83", "O 76 (Zn4) 3.61 0.50 1.38 1.29 1.43 0.92", "O 140 (InGaZn2) 3.66 -3.89 -3.45 -3.33 -3.64 0.52", "Zn 65 (4 O) 3.76 16.7 14.5 14.8 14.8 0.65", "In 3 (5 O) 3.93 184 200 198 218 0.46", "O 77 (In2Zn) 3.95 3.74 3.18 2.93 3.33 0.42", "Zn 41 (5 O, was 4 O) 3.97 21.5 18.7 19.1 -19.3 0.98"]}, "run_times": ["r²SCAN ground state, with core levels and field gradients, in VASP, 2 runs (162 to 163 atoms): 504 to 705 s each on 16 vCPUs (AMD EPYC, Intel Xeon).", "LAK ground state, with core levels and field gradients, in VASP (163 atoms): 628 s on 16 vCPUs (Intel Xeon).", "HSE06 ground state, with core levels and field gradients, in VASP (163 atoms): 3,397 s on 16 vCPUs (AMD EPYC)."]}